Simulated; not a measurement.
{"formula": "LaAs2", "space_group": "P2_1/c", "property": "Seebeck coefficient against doping and temperature", "of": {"carriers": "holes"}, "method": {"name": "Boltzmann equation at a constant relaxation time, on r²SCAN's bands with spin–orbit coupling and without rVV10", "program": "The DFT code and BoltzTraP2 26.3.1", "known_error": "In our tests on 18 doped crystals with gaps under 1 eV in r²SCAN, it missed 76 measured coefficients by 24 μV/K in the median, and nine in ten by under 100. Our checks add no k-points between the lines that a note describes, so a value can occasionally be off by several times what they show, above all where many bands cross near an edge, as in a supercell."}, "notes": ["The undoped values hang on the gap, and the coefficient above all on the assumption that electrons and holes have the same relaxation time. At 300 K they hold only for a perfect crystal, since a real one's defects can outnumber so few carriers.", "Each mass is that of one parabolic band with as many holes and the same conductivity or Seebeck coefficient. Those are of the holes alone, and count the undoped crystal's own among them.", "The values without an axis are for grains of all orientations side by side. In so low a symmetry the axes are the conductivity's principal ones, which are found anew at each doping and temperature.", "While one sign of carrier conducts, the coefficient depends on how the relaxation time changes with energy, and not on its length. The second set of values has scattering in proportion to the density of states, which in doped crystals missed measurements by more, nearly always falling short, and sometimes had the wrong sign.", "Doping only moves the Fermi level in the static crystal's bands, which is crude at 10²¹ per cm³. Phonon drag and polarons are left out, and whether the crystal can be so doped or so heated isn't calculated."], "caution": "Some of these results are doubtful; see the notes after them.", "structure": {"cell": {"a": 4.24, "b": 6.935, "c": 10.683, "beta": 106.6}, "sites": [["La", "4e", 0.0877, 0.1847, 0.361], ["As", "4e", 0.284, 0.6228, 0.4506], ["As", "4e", 0.4649, 0.15, 0.6704]], "relaxed_in": "r²SCAN+rVV10", "starting_structure": "a calculated one from the Materials Project"}, "values": {"net_doping_per_cm3": [1e+18, 1e+19, 1e+20, 1e+21], "seebeck_coefficient_microvolt_per_K": {"300 K": [467, 284, 116, 47], "600 K": [18, 257, 200, 83], "900 K": [-29, 31, 222, 114]}, "seebeck_coefficient_with_scattering_by_density_of_states_microvolt_per_K": {"300 K": [395, 216, 76, -10], "600 K": [-19, 185, 127, 1], "900 K": [-64, -23, 130, 27]}, "seebeck_coefficient_by_axis_microvolt_per_K": {"best conducting": {"300 K": [472, 289, 121, 39], "600 K": [11, 264, 200, 69], "900 K": [-20, 41, 219, 95]}, "second": {"300 K": [462, 274, 104, 45], "600 K": [72, 267, 179, 83], "900 K": [-24, 36, 211, 120]}, "third": {"300 K": [468, 328, 181, 74], "600 K": [-116, 175, 290, 122], "900 K": [-70, -19, 269, 152]}}, "conductivity_over_relaxation_time_1e18_per_ohm_m_s": {"300 K": [0.056, 0.55, 5.0, 31], "600 K": [0.4, 0.6, 4.3, 28], "900 K": [1.8, 1.8, 3.8, 25]}, "conductivity_over_relaxation_time_by_axis_1e18_per_ohm_m_s": {"best conducting": {"300 K": [0.083, 0.81, 7.6, 50], "600 K": [0.62, 0.92, 6.7, 43], "900 K": [2.7, 2.7, 5.8, 36]}, "second": {"300 K": [0.079, 0.77, 6.5, 27], "600 K": [0.44, 0.72, 5.1, 26], "900 K": [1.9, 1.9, 4.2, 25]}, "third": {"300 K": [0.0066, 0.063, 0.76, 16], "600 K": [0.15, 0.16, 1.1, 15], "900 K": [0.82, 0.8, 1.4, 14]}}, "undoped_seebeck_coefficient_microvolt_per_K": {"300 K": -5, "600 K": -27, "900 K": -36}, "undoped_seebeck_coefficient_with_scattering_by_density_of_states_microvolt_per_K": {"300 K": -22, "600 K": -55, "900 K": -68}, "undoped_seebeck_coefficient_by_axis_microvolt_per_K": {"best conducting": {"300 K": -73, "600 K": -37, "900 K": -27}, "second": {"300 K": 171, "600 K": 28, "900 K": -31}, "third": {"300 K": -300, "600 K": -144, "900 K": -76}}, "undoped_conductivity_over_relaxation_time_1e18_per_ohm_m_s": {"300 K": 0.0093, "600 K": 0.4, "900 K": 1.8}, "undoped_conductivity_over_relaxation_time_by_axis_1e18_per_ohm_m_s": {"best conducting": {"300 K": 0.015, "600 K": 0.63, "900 K": 2.7}, "second": {"300 K": 0.01, "600 K": 0.43, "900 K": 1.9}, "third": {"300 K": 0.0027, "600 K": 0.15, "900 K": 0.83}}, "undoped_carriers_of_each_sign_per_cm3": {"300 K": 8.3e+16, "600 K": 4.1e+18, "900 K": 2.1e+19}, "fermi_level_below_the_valence_band_top_eV": {"300 K": [-0.07, -0.01, 0.08, 0.28], "600 K": [-0.14, -0.09, 0.04, 0.25], "900 K": [-0.15, -0.13, -0.02, 0.22]}, "conductivity_mass_in_electron_masses": {"300 K": [0.51, 0.52, 0.57, 0.91], "600 K": [0.61, 0.62, 0.66, 1.0], "900 K": [0.77, 0.77, 0.81, 1.1]}, "seebeck_mass_in_electron_masses": {"300 K": [0.88, 0.89, 0.93, 1.6], "600 K": [1.0, 1.0, 1.0, 1.4], "900 K": [1.1, 1.2, 1.2, 1.4]}, "highest_power_factor_over_relaxation_time_1e10_W_per_m_K2_s": {"300 K": 7.0, "600 K": 20, "900 K": 34}, "doping_at_that_power_factor_per_cm3": {"300 K": 8e+20, "600 K": 6e+20, "900 K": 6e+20}, "seebeck_coefficient_at_that_power_factor_microvolt_per_K": {"300 K": 52, "600 K": 104, "900 K": 139}, "with_a_coefficient_of_at_least_100_microvolt_per_K": {"highest_power_factor_over_relaxation_time_1e10_W_per_m_K2_s": {"300 K": 6.9}, "doping_at_that_power_factor_per_cm3": {"300 K": 7e+19}, "seebeck_coefficient_at_that_power_factor_microvolt_per_K": {"300 K": 144}}, "gap_of_these_bands_eV": 0.28}, "ground_state": {"method": "r²SCAN+rVV10", "program": "dft", "energy_above_hull_meV_per_atom": 0, "magnetic_order": "none"}, "notes_on_the_results": {"notes": ["The undoped crystal's own electrons and holes change the coefficient by 10 μV/K or more up to 10¹⁹ per cm³ at 600 K and up to 10²⁰ at 900 K, and the second set's often at heavier doping and lower temperature too. Those values, of which some even have their sign reversed, hang on the gap, and on giving electrons and holes the same relaxation time. r²SCAN usually makes a gap too narrow. HSE06 gives these bands a gap of 0.37 eV.", "The bands have a gap of 0.28 eV, against a gap of 0.30 eV without spin–orbit coupling. r²SCAN puts empty f bands too low and filled ones too high, so these results would be unreliable if the narrow f bands of La lay near a band edge, which this calculation doesn't tell.", "Within 0.3 eV of their top, the valence bands have maxima at the zone-boundary point k = (0.5, 0, 0) (one valley). Here k is in the reciprocal axes of the conventional cell. Valleys with a barrier of under 15 meV between them count as one. Where two bands cross, the interpolation can make the crossing look like a valley.", "The sums count the calculated bands' states within 1.2 eV of the band edges, with BoltzTraP2's limit on the Fermi function's argument (fd._FD_XMAX) set to 60. For the second set, our script finds the mean squared velocity at each energy in bins of 0.005 meV, on up to eight randomly shifted k-meshes.", "BoltzTraP2 interpolated the bands from 1,131 k-points that symmetry leaves distinct, and misses further points near the edges by about 1 meV. The crystal's lattice planes lie up to 10.2 Å apart, so each k-point near a band edge was put on a line of 12 across the zone, at right angles to those planes. As a check, the sums were repeated with lines of half as many, and with a Fourier series that is smoother from one line to the next, and on a coarser mesh of the interpolated bands, each time with other random shifts. That changes the given tables of Seebeck coefficients and conductivities by 5% or less, with a coefficient's size taken as at least 86 μV/K and at most 500.", "The highest power factor is sought among the dopings of 10¹⁷ to 10²¹ per cm³ that give the coefficient the carriers' own sign, and leave the Fermi level within 0.5 eV of the gap. At 300 K its coefficient is under 100 μV/K in size, so the carriers' own conduction of heat would leave a poor thermoelectric.", "The remaining notes are on the crystal's structure and ground state.", "In r²SCAN+rVV10, a gap as narrow as this crystal's is often half the real one, or less."]}, "run_times": {"this_property": ["r²SCAN single point, 2 runs (12 atoms): 11 s (36 k-points) and 24 s (126 k-points) on 4 vCPUs (AMD EPYC).", "r²SCAN single point with band energies, 2 runs (12 atoms, 72 k-points): 12 s (bands at 47 k-points) and 20 s (bands at 157 k-points) on 16 vCPUs (AMD EPYC).", "r²SCAN single point with band energies (12 atoms, 72 k-points, bands at 10 k-points): 15 s on 4 vCPUs (AMD EPYC).", "r²SCAN+SOC single point with band energies, 8 runs (12 atoms, 72 k-points): from 37 s (bands at 44 k-points) to 7.5 min (bands at 218 k-points) on 16 vCPUs, summing to 22 min.", "BoltzTraP2, band interpolation and Boltzmann transport, 4 runs (12 atoms, 9 bands): from 10 s (915 irreducible k-points) to 22 s (1,131 irreducible k-points) on 4 vCPUs (AMD EPYC), summing to 57 s.", "BoltzTraP2, band interpolation and search for valleys (12 atoms, 9 bands, 484 irreducible k-points): 4 s on 4 vCPUs (AMD EPYC).", "Together these used 6.1 vCPU-hours."]}}